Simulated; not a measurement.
{"material": "amorphous Si₀.₆Al₀.₄O₁.₈ on monolayer WSe₂", "family": "amorphous insulators on monolayer channels", "design": {"channel": "WSe2", "host": "Si", "guest": "Al", "share": 0.4, "nitrogen": 0}, "what": "band alignment of amorphous Si₀.₆Al₀.₄O₁.₈ and monolayer WSe₂, as the mean of 16 stacks", "method": "A stack is periodic, with one perfect trigonal prismatic sheet of 12 formula units between the two faces of a film of the insulator. The film was melted and quenched alone by the learned potential PET-MAD, with every mass set to 25 u, and four hydrogens on each face, which extra anions balance (two H₂O in an oxide). Restraints kept it within 21 Å, the anions apart, and each hydrogen on an anion near its face. That potential, with D3's dispersion, laid the sheet on the film and set the stack's height. Then r²SCAN+rVV10 relaxed its atoms for up to about eight steps at Γ, and r²SCAN at one other k-point lined up the sheet and the film's middle by the potentials at their atoms. The insulator's edges are medians over 6 cells of the glass alone, which PET-MAD quenched and r²SCAN relaxed. They are from PBE0 with 1/ε∞ of exact exchange, in one snapshot of PET-MAD's zero-point and 300 K vibrations. The sheet is cut from the 2H crystal, as r²SCAN+rVV10 relaxes that. Its edges are the free sheet's in HSE06, each moved as spin–orbit coupling moves r²SCAN's. The code is our DFT code, but for the crystal, the spin–orbit shifts and the glass's ε∞, which are VASP's. The optical permittivity is from r²SCAN in VASP.", "check_against_measurements": {"summary": "This method failed its check, against 20 barriers for holes by photoemission on MoS₂ and WS₂ of one or more layers. A change of insulator was 1.31 eV off (root mean square), where 0.5 was allowed and predicting no change gives 1.28. The values were 1.0 eV off, and the worst, one each of TiO₂ and ZnO, 2.5 eV. Three changes of channel on silica were 0.95 eV off, against 0.57. Six conduction edges by internal photoemission were from 0.4 eV too low to 1.4 eV too high. These figures are from before hydrogen was tethered to the anions in the melt. The channel's gap, which the barrier for electrons subtracts, is unchecked, as are the density, the permittivity and the bonds.", "properties": {}}, "caveats": ["The barriers rest on the dipoles of the film's faces, which the potential and the assumed amount of hydrogen set, and the standard errors leave that out. The potential feels no long-range field, and nothing keeps a film unpolarised. So a stack's barriers are for the film's middle, between faces whose own can differ by 2 eV. An insulator that is grown on a sheet may meet it quite differently, and its screening of the sheet's gap isn't included.", "A stack has a gap if r²SCAN gives it over 0.3 eV at its one k-point. The others are averaged in, and the mean is unsound if they are the majority.", "By our own rule, a cell is partly crystallised if its cations' strongest Bragg peak is over half a perfect crystal's. Glassy ones have 0.15 to 0.4 of it, and some lie between.", "The hybrid's gaps of these glasses can miss those of real films by about 2 eV either way. Silica's is 9.9 eV against a measured 8.9 (Afanas'ev and Stesmans, 2000).", "The quick quench leaves defects in some films, such as molecules of water, or silicon with under four anions."], "against_photoemission": "This very pair wasn't compared. In the check's SiO₂ on multilayer WSe₂, the insulator's conduction edge over the channel's valence edge is 0.41 eV below one group's measured value. This design may miss by another amount.", "percent_of_stacks_with_a_gap": 100.0, "channel_gap_ev": 1.763, "values": {"electron_barrier_ev": 1.745, "hole_barrier_ev": 5.201, "insulator_gap_ev": 8.708, "density_g_cm3": 2.327, "optical_permittivity": 2.228}, "standard_errors_of_sampling": {"electron_barrier_ev": 0.197, "hole_barrier_ev": 0.204, "insulator_gap_ev": 0.133, "density_g_cm3": 0.031, "optical_permittivity": 0.021}, "standard_deviation_between_stacks_ev": 0.753, "with_the_glass_edges_from": {"r2scan": {"electron_barrier_ev": 0.612, "hole_barrier_ev": 2.676}, "hse06": {"electron_barrier_ev": 0.848, "hole_barrier_ev": 3.552}, "dielectric_dependent_pbe0_at_rest": {"electron_barrier_ev": 1.853, "hole_barrier_ev": 5.385}}, "partly_crystallised_but_counted_with_the_rest": {"stacks": "0 of 16", "cells_of_the_glass": "0 of 6"}, "estimate_for_four_sheets": {"how": "No such stack was calculated. Four free sheets' edges are placed by the potentials at their outermost sheet's atoms, in the monolayer's line-up. They are from a 6×6 k-mesh, which can widen the gap by about 0.1 eV.", "electron_barrier_ev": 1.861, "hole_barrier_ev": 5.258, "channel_gap_ev": 1.59}, "definitions": "The barrier for holes is the channel's valence edge less the insulator's, and that for electrons is the insulator's conduction edge less the channel's. By our own rule, the glass's valence edge passes over one filled level for every 20 anions, which in oxides usually puts it 0.2 to 0.7 eV under the highest, and with nitrogen can put it further. Its conduction edge passes over up to as many empty levels that are spread over fewer than ten atoms.", "run_times": ["r²SCAN and HSE06 on the channel in our DFT code, 2 runs (3 to 12 atoms): 24 to 45 s each on 16 vCPUs (AMD EPYC, Intel Xeon).", "melt, quench and vibrations of the glass with PET-MAD, 6 runs (112 atoms): 2,626 to 3,510 s each on 4 vCPUs (AMD EPYC).", "r²SCAN relaxation of the glass in our DFT code, 6 runs (112 atoms): 91 to 248 s each on 16 vCPUs (AMD EPYC, Intel Xeon).", "levels of the glass in our DFT code, once with HSE06 and twice with dielectric-dependent PBE0, 6 runs (112 atoms): 170 to 353 s each on 16 vCPUs (AMD EPYC, Intel Xeon).", "melt and quench of the film with PET-MAD, 16 runs (152 atoms): 1,633 to 2,027 s each on 4 vCPUs (AMD EPYC).", "relaxation of the sheet on the film with PET-MAD and D3, 16 runs (188 atoms): 187 to 802 s each on 4 vCPUs (AMD EPYC, Intel Xeon).", "r²SCAN+rVV10 relaxation of the stack in our DFT code, 16 runs (188 atoms): 64 to 262 s each on 16 vCPUs (AMD EPYC, Intel Xeon)."]}